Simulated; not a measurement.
{"formula": "La2NbPt3Ge4", "space_group": "P-4m2", "property": "magnetic ground state among collinear orders", "method": {"name": "r²SCAN", "program": "dft", "known_error": "On metals with no moment on V to Ni or in an f shell in our tests, it told rightly whether a magnet has a net moment or is an antiferromagnet in 4 of 7, gave moments to 7 of 18 that have no magnetic order, and made weak magnets' moments several times too large. Its competing phases and elements may have used any of our builds. Put on one zero, their energies agreed within 0.13 meV per atom in nine of ten, but about one magnetic run in fifty ended in another state."}, "notes": ["The moments are spins alone, and a site's is that within a sphere whose radius is about 0.4 of its atom's shortest bond.", "The values with spin–orbit coupling rest on a further run, with no atom moved and the spins started along c. All the others leave it out."], "caution": "Some of these results are doubtful; see the notes after them.", "values": {"magnetic_order": "antiferromagnetic", "kind_of_order_is_decided_in_this_method": false, "net_moment_μB_per_formula_unit": 0.0, "site_moments_μB": {"Nb": [0.18, -0.18]}, "with_spin_orbit": {"sizes_of_spin_moments_μB": {"Nb": 0.15}}, "without_it_on_the_same_k_points": {"sizes_of_spin_moments_μB": {"Nb": 0.16}}, "list_of_orders": [{"order": "the ground state's order (spins opposed in all of the Nb–Nb pairs at 10.60 Å)", "energy_meV_per_magnetic_atom": -1.6}, {"order": "parallel spins (0.1 μB on Nb)", "energy_meV_per_magnetic_atom": 0}]}, "structure": {"cell": {"a": 4.332, "c": 10.596}, "sites": [["La", "2g", 0, 0.5, 0.2637], ["Nb", "1a", 0, 0, 0], ["Pt", "1b", 0.5, 0.5, 0], ["Pt", "2g", 0, 0.5, 0.6201], ["Ge", "1c", 0.5, 0.5, 0.5], ["Ge", "1d", 0, 0, 0.5], ["Ge", "2g", 0, 0.5, 0.8601]], "relaxed_in": "r²SCAN", "starting_structure": "a calculated one from the Alexandria database"}, "ground_state": {"method": "r²SCAN", "program": "dft", "energy_above_hull_meV_per_atom": 49}, "notes_on_the_results": {"notes": ["By their coarse meshes of k-points, the list's energies can be several meV off.", "The magnetic order is undecided, since the lowest states are too close to rank with confidence. The values are for one of them. Spins are parallel out to 9.69 Å, and opposed in all of the Nb–Nb pairs at 10.60 Å and in all at 11.45 Å. The spins form alternating (001) layers, 10.6 Å apart. Only some starts reach its moments, and DFT often gives such a metal moments that the real one lacks, so this one's may not be real.", "This is the lowest state found from seven collinear starts. The list's distances and energies, per Nb, are from rougher runs with fewer k-points, on the structure relaxed from parallel spins. With the full k-points, and relaxed only where that promised a gain, this state lies 1.4 meV per Nb below parallel spins. Relaxing this order promised next to no gain, so its structure is the one to which the parallel start relaxed."]}}